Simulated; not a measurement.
{"formula": "Ca2Rh3PtSn4", "space_group": "P-4m2", "property": "optical response and colour of a metal", "method": {"name": "r²SCAN", "program": "dft", "known_error": "In our tests on 21 metals, its reflectance near 633 nm missed the measured one by 4 percentage points in the median, but by 19 to 28 in copper, TiN and AuAl₂, and in an earlier test by 38 in VN."}, "notes": ["The spectrum is that of independent particles, without local fields or spin–orbit coupling. The free electrons' damping isn't calculated, but taken as 0.1 eV. The transitions between bands are smeared by 0.1 eV, and their lifetimes, which would smooth peaks and dips, are left out.", "A reflectance is a flat surface's at normal incidence, and the colour is that of its mirror reflection in daylight. They and ε are means over polarisations. The film is free-standing and has that mean ε, and the sunlight is AM1.5G. The sphere is far smaller than the wavelength, and a value for a range is a mean over photon energy.", "The lowest plasmon is taken as the first energy at which ε₁ rises through zero with an ε₂ under 2, or under 5 if that zero is sharp. The strongest peak of energy loss can lie far higher. Over 8 eV ε₁ often grazes zero, so the plasmon can be many eV wide, and another zero could have counted. Its energy hasn't been tested against measurement."], "structure": {"cell": {"a": 4.382, "c": 11.136}, "sites": [["Ca", "2g", 0, 0.5, 0.2497], ["Rh", "1a", 0, 0, 0], ["Rh", "2g", 0, 0.5, 0.6339], ["Pt", "1b", 0.5, 0.5, 0], ["Sn", "1c", 0.5, 0.5, 0.5], ["Sn", "1d", 0, 0, 0.5], ["Sn", "2g", 0, 0.5, 0.8663]], "relaxed_in": "r²SCAN", "starting_structure": "a calculated one from the Alexandria database"}, "values": {"unscreened_plasma_energy_of_free_electrons_eV": 3.86, "least_unscreened_plasma_energy_over_polarisations_eV": 3.04, "polarisation_of_plasmon_and_onset": "across c", "lowest_plasmon_eV": 12.39, "interband_onset_eV": null, "reflectance_percent": {"450 nm": 44, "550 nm": 52, "633 nm": 60, "650 nm": 62}, "permittivity_at_633_nm": {"ε1": -6.6, "ε2": 10}, "interband_ε2": {"0.5 eV": 82, "0.75 eV": 51, "1 eV": 39, "1.25 eV": 29, "1.5 eV": 19, "2 eV": 10, "3 eV": 8.2, "5 eV": 5.8}, "plasmonic_quality_−ε1/ε2_at_633_nm": 0.63, "colour_CIELAB": {"L*": 78, "a*": 3, "b*": 9, "C*": 9}, "sunlight_absorbed_by_an_opaque_piece_percent": 37, "daylight_through_a_10_nm_film_percent": 40, "width_of_hyperbolic_range_eV": 0.0, "absorption_of_a_small_sphere_in_water_um2_per_um3": {"400 to 700 nm": 28, "700 to 1350 nm": 5.2}, "mean_interband_ε2_from_800_to_2500_nm": 41}, "ground_state": {"method": "r²SCAN", "program": "dft", "energy_above_hull_meV_per_atom": 56, "magnetic_order": "none"}, "notes_on_the_results": {"notes": ["The free electrons' plasma energy is 3.86 eV (4.2 across c and 3.0 along c). The plasmon is given for light polarised across c, where the crystal conducts best. That polarisation's ε₁ first rises through zero at 3.58 eV, but with an ε₂ of 6.1 that is too damped to count as a plasmon. The lowest zero that is sharp, or has little loss, is the plasmon at 12.39 eV.", "For light polarised across c, the ε₂ of the transitions between bands is already over 1 at 0.3 eV, the lowest energy that is looked at, so no onset is given. A clear window, in which it stays under 1 just above the plasmon, is looked for only where the plasmon lies under 5 eV.", "At 633 nm, by axis, ε is −5.2 + 12i across c and −9.3 + 8.0i along c. Depending on the polarisation, it reflects 56% across c and 69% along c, a contrast of 13 points.", "The absorption of a small sphere of it in water has no strong, clear peak between 0.5 and 5 eV, but rises to 56 μm² per μm³ by 5 eV. The sphere's plasmon needs ε₁ near −3.5 and a small ε₂.", "From 4.81 eV to 5.92 eV, ε₁ is negative for one polarisation and positive for another, and that is the widest of several such stretches. But to count as hyperbolic it has to be larger in size than ε₂ in both, and no such range is 0.05 eV wide. Within that stretch it comes nearest at 5.60 eV, where ε is 1.6 + 6.7i across c and −0.83 + 5.6i along c."]}, "run_times": {"this_property": ["r²SCAN single point with independent-particle optics (10 atoms, 294 k-points, 147-point k-mesh for the optics, 167 bands, k·p interpolation between the k-points): 1.9 min on 4 vCPUs (AMD EPYC)."]}}